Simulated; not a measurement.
{"formula": "NaCrSe2", "space_group": "R-3m", "property": "electric field gradients and quadrupole couplings", "method": {"name": "r²SCAN", "program": "dft", "known_error": "In our tests on 74 crystals, none a known magnet or with a U, 83 quadrupole couplings lay typically 10% from the measured ones, but small ones can be far off, and in four salts with nearly degenerate d orbitals Fe's Mössbauer splittings were mostly 1.6 to 3 times too large."}, "notes": ["The gradients are for atoms at rest. Vzz is the tensor's principal value of largest size. A coupling is the size of eQVzz/h, for the isotope's tabulated quadrupole moment Q (Stone, IAEA, INDC(NDS)-0833, 2021).", "The gradients are those of the magnetic state, whose order, uneven filling of the orbitals or slight distortion can give a site a gradient or an asymmetry that the structure's symmetry forbids. Where it makes a site's atoms differ, the largest is given. An NQR line leaves out the hyperfine field of that order, which would split it.", "The remaining notes are on the crystal's structure and ground state.", "r²SCAN can choose the wrong magnetic order, or give one to a crystal that really has none."], "caution": "The crystal's structure or ground state is in some doubt; see the notes after the results.", "structure": {"cell": {"a": 3.762, "c": 20.287}, "sites": [["Na", "3a", 0, 0, 0], ["Cr", "3b", 0, 0, 0.5], ["Se", "6c", 0, 0, 0.2342]], "relaxed_in": "r²SCAN", "starting_structure": "a measured one from the Crystallography Open Database"}, "values": {"sites": {"Na": {"Vzz_1e21_V_per_m2": -0.32, "asymmetry": 0.0, "Vzz_axis": "along c", "isotope": "23Na", "quadrupole_coupling_size_MHz": 0.81, "highest_NQR_line_MHz": 0.405}, "Cr": {"Vzz_1e21_V_per_m2": 0.86, "asymmetry": 0.0, "isotope": "53Cr", "quadrupole_coupling_size_MHz": 3.11, "highest_NQR_line_MHz": 1.56}, "Se": {"Vzz_1e21_V_per_m2": -2.78, "asymmetry": 0.0}}}, "ground_state": {"method": "r²SCAN", "program": "dft", "energy_above_hull_meV_per_atom": 0, "magnetic_order": "ferromagnetic", "kind_of_order_is_decided_in_this_method": false}, "notes_on_the_results": {"notes": ["The remaining notes are on the crystal's structure and ground state.", "The magnetic order is undecided, since the lowest states are too close to rank with confidence.", "The gap depends on the order: in r²SCAN and on the same k-points, another state, with opposed spins and no net moment, has a gap that is 0.25 eV wider.", "Without a U, the gap in r²SCAN of a compound with moments on an open d shell can be several times too narrow."]}, "run_times": {"this_property": ["r²SCAN single point with electric field gradients (4 atoms, 512 k-points, spin-polarised): 15 s on 4 vCPUs (AMD EPYC)."]}}